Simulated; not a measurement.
{"formula": "Zn3BeTe4", "space_group": "P-43m", "property": "point defect", "of": {"defect": "Zn vacancy"}, "method": {"name": "r²SCAN+rVV10 supercell at one k-point, searched from several starting structures in PBEsol, corrected for its size, and set against HSE06's band edges", "program": "VASP 6.6.1, with our DFT code for the band edges and the permittivity, and pydefect 0.10.1 for the correction", "known_error": "This sort of defect wasn't checked systematically, but donors' levels deeper than 0.1 eV were 0.4 eV from measured ones on average, and anion vacancies' 0.6 eV, and localised holes were up to 0.8 eV too deep; formation energies were 0.5 eV off for Schottky and Frenkel pairs, nearly all in halides, and a like calculation of neutral oxygen vacancies was 0.8 eV off."}, "notes": ["Charges from +4 to −2 were calculated, in a supercell of 48 atoms whose images lie 10.3 Å apart. There, at one mean-value k-point, away from Γ, VASP relaxed 38 defect structures with PBEsol, and then, with r²SCAN+rVV10, the best at each charge that the defect held. A relaxation stops, often at its first step in the second functional, once it is predicted to gain under 4 meV more in the first or 8 meV in the second, and that gain is counted. One that runs out of steps may have up to 50 meV left. The size correction (after Kumagai and Oba) uses a static permittivity of 9.8.", "At a charge of 0 or above, the vacancy's holes can bond the anions around it in many ways. So further starting structures brought those anions together, or moved one towards the empty site. The most promising new structures, if any, were also relaxed in r²SCAN+rVV10, and count where it finds them clearly lower. A still lower one isn't ruled out.", "The remaining notes are on the crystal's structure and ground state.", "The gap in r²SCAN+rVV10 is typically 20 to 30% too narrow, by our tests.", "With spin–orbit coupling a gap in r²SCAN+rVV10 is usually too narrow, so it needn't be nearer the real one than the gap without."], "caution": "Some of these results are doubtful; see the notes after them.", "structure": {"cell": {"a": 5.972}, "sites": [["Zn", "3c", 0, 0.5, 0.5], ["Be", "1a", 0, 0, 0], ["Te", "4e", 0.2393, 0.2393, 0.2393]], "relaxed_in": "r²SCAN+rVV10", "starting_structure": "a calculated one, made by putting other elements into a structure from the Materials Project or the Crystallography Open Database and relaxing it with the learned potential PET-OMat"}, "values": {"host_band_gap_eV": 2.78, "stable_charges": [0, -1, -2], "further_charges_may_be_stable": true, "transition_levels": [{"charges": "0/-1", "above_valence_band_eV": null, "below_conduction_band_eV": null}, {"charges": "-1/-2", "above_valence_band_eV": 0.67, "below_conduction_band_eV": 2.11}], "formation_energy_with_fermi_level_at_valence_band_top_eV": {"0": null, "-1": 2.0, "-2": 2.67}, "formation_energy_with_fermi_level_in_mid_gap_eV": -0.11, "growth_for_these_energies": {"favours_the_defect": "most", "chemical_potentials_from_elements_at_0_K_eV": {"Zn": -1.07}, "in_equilibrium_with": ["the phases into which the crystal would decompose, in its place", "elemental Te", "solid ZnTe from the Materials Project"]}, "opposite_growth": {"chemical_potentials_from_elements_at_0_K_eV": {"Zn": -0.15}, "in_equilibrium_with": ["the phases into which the crystal would decompose, in its place", "elemental Be", "solid BeTe from the Materials Project", "solid ZnTe from the Materials Project"], "adds_to_formation_energy_eV": 0.92}, "unpaired_electrons": {"-1": 1, "-2": 0}}, "ground_state": {"method": "r²SCAN+rVV10", "program": "our DFT code", "energy_above_hull_meV_per_atom": 12, "magnetic_order": "none"}, "notes_on_the_results": {"notes": ["Aligned by the mean electrostatic potential, HSE06's valence-band top lies 0.26 eV below r²SCAN+rVV10's, and its conduction-band bottom 0.24 eV above r²SCAN+rVV10's, whose gap is 2.28 eV with the supercell's settings. These values leave out spin–orbit coupling, which narrows the ground state's gap by 0.28 eV. Unless it is said below, a deep level stays put while those edges move, so its depth changes by that edge's shift.", "The level (0/−1) isn't given: a further hole may well be held like the one before it, but this method can't show how deeply. At the level (−1/−2) the hole is localised on a single Te (one with 1 Be and 2 Zn neighbours), though it is at the point of spreading. Its energy is taken from the orbital that it empties, in the distorted cell with that orbital filled, since r²SCAN would spread it out, and moves with the valence-band top from r²SCAN to HSE06. In our tests holes that spread this far over their neighbours came out 0.2 to 0.3 eV too deep in a cell of the usual size. It isn't known whether the defect can turn positive.", "At a charge of −2, its 4 nearest Te (at first 2.63 Å away) move about 0.15 Å inwards. At a charge of −1 the defect has the localised hole. 40% of its orbital is on one Te, with 14% on another Te nearby. The first Te's bond to Be, of 2.43 Å, lengthens by 0.04 Å, and its 2 bonds to Zn, of 2.58 Å, lengthen by 0.07 Å.", "These energies put the crystal 12 meV per atom above its competing phases of other formulas, which is within the functional's error, so it is taken as level with them, which narrows the chemical potentials' range or fixes them.", "The following capture's numbers are only for information, and aren't settled, since the carrier is loosely trapped, and in GaN such a one's emission came out 0.8 eV too low. At a charge of −1 the defect can capture an electron from the conduction-band bottom, which frees 2.11 eV. The atoms then move, by 2.8 amu^½ Å in mass-weighted distance, and give 0.20 eV to phonons, so the emission peaks at 1.91 eV. Of that relaxation, 0.07 eV is the correction for the cell's size, mostly for the ions' polarisation beyond it. The motion and its forces are only those within the cell. By the forces that set off that motion, the phonons' mean energy is 27 meV, and so the Huang–Rhys factor is 7.3. That makes the band 0.17 eV wide at half its height in the cold, and 0.25 eV at 300 K. The two states' parabolas cross 4.6 eV up, which is the classical barrier to capture without light. Any error in HSE06's gap passes into these energies.", "These further numbers aren't settled. A state at a charge of 0 isn't counted, since this method can't put a further, loosely held hole on the same footing as the trapped first one. If it is counted, then by r²SCAN+rVV10's own states, at +4, +3, +2, +1, 0, −1 and −2, without the trapped one, (0/−1) lies 0.23 eV above the valence-band top. A carrier in a wide orbital is counted from its band edge there, and moves with it from r²SCAN to HSE06. The energy of so spread a hole depends on the cell. At its one k-point, the perfect crystal's highest filled level lies 0.52 eV below the valence-band top.", "These numbers aren't settled, and are only for information. With the Fermi level at the valence-band top, the formation energy came out at 1.90 eV or less at a charge of 0. A bound isn't a run's energy, but that of the next charge with a weakly bound carrier added.", "With the Fermi level less than 1.44 eV below the conduction-band bottom its energy is below zero, so it would form until it had pushed the Fermi level back.", "HSE06 often makes so wide a gap too narrow, by a few tenths of an eV or, in the widest, by over 2 eV, so levels may lie further from one edge or both than is given, and one just inside the true gap may be missed. The edges' error also passes into the formation energies of charged states, and of those with a shallow or localised carrier."]}, "run_times": {"this_property": ["Our DFT code, r²SCAN single point, 2 runs (8 atoms): 6 s (54 k-points) and 8 s (256 k-points) on 4 vCPUs (AMD EPYC).", "Our DFT code, r²SCAN single point with band energies, 2 runs (8 atoms, 54 k-points): 5 s (bands at 4 k-points) and 8 s (bands at 19 k-points) on 4 vCPUs (AMD EPYC).", "Our DFT code, HSE06 single point (8 atoms, 54 k-points): 18 s on 16 vCPUs (AMD EPYC).", "Our DFT code, r²SCAN single point with band energies (8 atoms, 5×5×5 k-mesh, bands at 4 k-points): 9 s on 4 vCPUs (AMD EPYC).", "Our DFT code, r²SCAN DFPT Γ-point phonons, permittivity and Born charges with their ground state (8 atoms, 5×5×5 k-mesh, further k-points of its own for the field's response): 93 s on 4 vCPUs (Intel Xeon Platinum 8124M).", "pydefect, finite-size charge corrections, 45 runs: 1 to 3 s each on 4 vCPUs, summing to 1.8 min.", "Its runs, timed or not, include those on the perfect crystal, and any on an element, but not those behind its hull of competing phases."]}}